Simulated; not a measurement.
{"formula": "Cs3PmAc2Te6", "space_group": "C2/m", "property": "refractive index and optical absorption", "method": {"name": "r²SCAN+rVV10 by independent particles, moved to HSE06's gap, without excitons, local fields, phonons or spin–orbit coupling", "program": "our DFT code", "known_error": "We have no test with 4f electrons held in the core, and in our tests on 54 other crystals with direct gaps over 1.2 eV, it missed the refractive index measured below the gap by 3% on average."}, "notes": ["If p, d or f levels of Te form a band edge, spin–orbit coupling mixes them, which can brighten a weak or forbidden transition, though not one that parity forbids. The 4f electrons of Pm are held in the core, so every transition from or to them is missing, and the real crystal can absorb light below these onsets.", "The onsets share the error of HSE06's gap. In our tests on six semiconductors with 4f electrons in the core, HSE06's gap was narrower than the measured one, mostly an edge of absorption, by 0.35 eV on average and by up to 0.6.", "Coordinates of k are in the reciprocal axes of the conventional cell.", "The remaining notes are on the crystal's structure and ground state.", "Pm is calculated as trivalent, with its 4f electrons held in the core, so their moment and levels are left out. Its PAW file is pslibrary's, regenerated with an added f projector that was set by agreement with VASP.", "The gap in r²SCAN+rVV10 is typically 20 to 30% too narrow, by our tests.", "With spin–orbit coupling a gap in r²SCAN+rVV10 is usually too narrow, so it needn't be nearer the real one than the gap without.", "The ground state's values with spin–orbit coupling are our DFT code's without it, plus the changes that VASP finds in r²SCAN, since our DFT code can't add it with our PAW files that hold 4f electrons in the core."], "caution": "Some of these results are doubtful; see the notes after them.", "structure": {"cell": {"a": 8.278, "b": 14.336, "c": 9.3, "beta": 107.28}, "sites": [["Cs", "2a", 0, 0, 0], ["Cs", "4g", 0, 0.3298, 0], ["Pm", "2d", 0, 0.5, 0.5], ["Ac", "4h", 0, 0.1663, 0.5], ["Te", "4i", 0.2474, 0, 0.7028], ["Te", "8j", 0.2272, 0.3397, 0.7011]], "relaxed_in": "r²SCAN+rVV10", "starting_structure": "a calculated one from the Alexandria database"}, "values": {"refractive_index_at_long_wavelengths": 2.36, "electronic_permittivity": 5.57, "refractive_index_at_589_nm": 2.59, "refractive_index_at_589_nm_by_polarisation": {"perpendicular to the ab plane": 2.48, "along b": 2.65, "along a": 2.65}, "birefringence_at_long_wavelengths": 0.097, "birefringence_at_589_nm": 0.167, "abbe_number": null, "onset_of_direct_absorption_at_1_per_μm_eV": 2.76, "onset_above_band_gap_eV": 0.45, "onset_of_direct_absorption_at_10_per_μm_eV": 2.89, "direct_absorption_at_589_nm_per_μm": 0, "efficiency_of_an_ideal_solar_cell_0.5_μm_thick_by_direct_absorption_percent": 6.5}, "ground_state": {"method": "r²SCAN+rVV10", "program": "our DFT code", "energy_above_hull_meV_per_atom": 5, "magnetic_order_without_4f_moments": "none"}, "notes_on_the_results": {"notes": ["Every transition is moved up by 0.41 eV, which makes the least direct gap 2.65 eV, as in HSE06. The band gap in HSE06 is 2.31 eV, and without phonons nothing is absorbed between the two.", "The transition across r²SCAN+rVV10's least direct gap, at a point near k = (0.5, 0.34, −0.45), is forbidden or nearly so: its Kane energy 2|p|²/m is under 0.01 eV. The first transition at that point whose mean Kane energy is 1 eV or more lies 0.15 eV higher.", "The polarisations' onsets lie close together: their spread, from where one reaches 1 per μm to where all do, is 0.07 eV.", "Up to 10 eV, the mean ε₂, smoothed by 0.1 eV, has peaks of 7.1 at 3.4 eV and 8.4 at 6.0 eV.", "The mean index rises by 0.2784 from 656 to 486 nm, for an Abbe number of 5.7, which doesn't count, since the crystal absorbs at or near those wavelengths.", "Sunlight (AM1.5G) offers 8.8 mA/cm² above the band gap of 2.31 eV, of which a film 500 nm thick on a mirror, with no reflection at its front, absorbs 3.6 by direct transitions. With only the radiative loss of a perfect absorber with that gap, a film's efficiency would be 6.5%. With so indirect a gap a real film also absorbs with a phonon's help, as silicon does, and could be far more efficient.", "Spin–orbit coupling, which is left out, narrows the least direct gap by an estimated 0.18 eV, and may move the onsets by as much.", "The remaining notes are on the crystal's structure and ground state.", "The ground state's band edges weren't searched for again with spin–orbit coupling, so its gap with that may be too wide."]}, "run_times": {"this_property": ["Our DFT code, HSE06 single point with band energies (12 atoms, 18 k-points, bands at 6 k-points): 6.3 min on 32 vCPUs (Intel Xeon).", "Our DFT code, r²SCAN+rVV10 single point with independent-particle optics, 2 runs (12 atoms, 32 k-points): 1.9 min (1 k-point for the optics, 57 empty bands) and 31 min (116 empty bands, k·p interpolation between the k-points) on 4 vCPUs (Intel Xeon).", "Together these used 5.5 vCPU-hours."]}}